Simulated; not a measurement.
{"formula": "Ba3Sr2CaS6", "space_group": "C2/m", "property": "dielectric response", "method": {"name": "r²SCAN perturbation theory for the field, and r²SCAN+rVV10 finite displacements for the vibrations, at 0 K", "program": "dft", "known_error": "In our tests against measurements, in r²SCAN, electronic permittivities of main-group and closed-shell compounds were typically 4% too high (65 crystals), and static ones under 20 were 4% off (85, mostly measured at room temperature)."}, "notes": ["The indices and the reflectance, at normal incidence, hold well below the gap and above the vibrations, and the polarisability is by Clausius and Mossotti's relation. A single permittivity is a mean over directions, and the single index and the reflectance follow from the mean electronic permittivity. The principal indices are listed lowest first, and the birefringence is their spread.", "Tensors have x along a and y in the plane of a and b, and a Born tensor is that of the atom at its site's listed position, with a row for each direction of the field. An element's sites are numbered in the structure's order.", "The listed frequencies are harmonic, at Γ and transverse, with each degenerate set given once. Stability away from Γ wasn't calculated.", "The remaining notes are on the crystal's structure and ground state.", "The gap in r²SCAN+rVV10 is typically 20 to 30% too narrow, by our tests."], "structure": {"cell": {"a": 7.521, "b": 13.022, "c": 7.551, "beta": 109.41}, "sites": [["Ba", "2a", 0, 0, 0], ["Ba", "4g", 0, 0.3325, 0], ["Sr", "4h", 0, 0.1666, 0.5], ["Ca", "2d", 0, 0.5, 0.5], ["S", "4i", 0.2517, 0, 0.7317], ["S", "8j", 0.2397, 0.3373, 0.731]], "relaxed_in": "r²SCAN+rVV10", "starting_structure": "a calculated one from the Alexandria database"}, "values": {"static_permittivity": 11.8, "electronic_permittivity": 4.46, "ionic_permittivity": 7.38, "refractive_index": 2.11, "principal_refractive_indices": [2.108, 2.108, 2.116], "birefringence": 0.008, "reflectance_below_the_gap": 0.128, "electronic_polarisability_Å3_per_formula_unit": 44.6, "static_permittivity_tensor": [[11.8, 0, 0], [0, 11.7, 0], [0, 0, 12.0]], "electronic_permittivity_tensor": [[4.44, 0, 0], [0, 4.44, 0], [0, 0, 4.48]], "born_charges_e": [{"site": "Ba1", "mean": 2.58, "tensor": [[2.57, 0, 0.08], [0, 2.5, 0], [0.06, 0, 2.66]]}, {"site": "Ba2", "mean": 2.58, "tensor": [[2.52, 0, -0.04], [0, 2.55, 0], [-0.03, 0, 2.66]]}, {"site": "Sr", "mean": 2.38, "tensor": [[2.42, 0, 0], [0, 2.42, 0], [0, 0, 2.3]]}, {"site": "Ca", "mean": 2.35}, {"site": "S1", "mean": -2.47, "tensor": [[-2.46, 0, 0.01], [0, -2.46, 0], [0.01, 0, -2.48]]}, {"site": "S2", "mean": -2.48, "tensor": [[-2.47, -0.01, -0.01], [0.01, -2.47, 0.01], [-0.01, 0.01, -2.49]]}], "infrared_active_frequencies_cm-1": [80, 91, 92, 99, 102, 133, 156, 156, 157, 173, 175, 187, 191, 196, 201, 202, 220, 222], "permittivity_that_each_adds": [0.01, 0.04, 0.06, 0.04, 0.02, 0.0, 0.74, 0.57, 1.52, 1.32, 1.4, 0.07, 0.04, 0.3, 0.71, 0.45, 0.08, 0.0], "other_optical_frequencies_cm-1": [80, 94, 95, 114, 132, 132, 162, 167, 191, 192, 200, 209, 211, 225, 247], "highest_polar_longitudinal_frequency_cm-1": 287}, "ground_state": {"method": "r²SCAN+rVV10", "program": "dft", "energy_above_hull_meV_per_atom": 30, "magnetic_order": "none"}, "notes_on_the_results": {"notes": ["Of the 7.38 that the ions add to the mean permittivity, 1.52 comes from the vibration at 157 cm⁻¹ (kinetic energy 62% S and 29% Ba), 1.40 from that at 175 cm⁻¹ (52% S and 46% Ca) and 1.32 from that at 173 cm⁻¹ (49% Ca and 48% S). The lowest vibration that adds 0.1 or more is at 156 cm⁻¹ (35% S, 29% Ca, 24% Sr and 12% Ba), and adds 0.74. The polar vibrations' mean frequency, weighted by what each adds and taken over inverse squares, is 168 cm⁻¹.", "The lowest optical vibration's kinetic energy is 93% Ba, and the highest one's 100% S.", "The structure's symmetry forbids piezoelectricity."]}, "run_times": {"this_property": ["r²SCAN+rVV10 finite-difference Γ-point phonons with their ground state (12 atoms, 36 k-points): 78 s on 16 vCPUs (Intel Xeon).", "r²SCAN DFPT permittivity and Born charges with their ground state (12 atoms, 36 k-points, further k-points of its own for the field's response): 27 s on 16 vCPUs (Intel Xeon).", "Together these used 28 vCPU-minutes."]}}